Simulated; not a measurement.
{"formula": "BaPd3As", "space_group": "P4/nmm", "property": "orbital make-up of the electronic states", "method": {"name": "r²SCAN, with Löwdin's projections of the states", "program": "our DFT code", "known_error": "In our tests on 61 crystals, our DFT code and VASP agreed within 0.05 eV on a centre and 1 point on a share nine times in ten, but another choice of orbitals often changes a share by 10 to 60% of itself, and typically moves a centre by 0.1 eV, or by 0.3 for an early metal's d and 0.7 for a metal's p."}, "notes": ["Our DFT code projects the states on free atoms' orbitals, made orthogonal by Löwdin's method, and our own script averages over energy, so counts and shares are approximate.", "A shell's centre is the mean energy of the middle 80% of its filled states, over all its element's atoms, and its marks are the means around their 10% and 90% points. Its count includes its share of the bonds, so a formally empty shell has one too.", "Energies are from the Fermi level, and states are counted down to −12 eV, or −17 for Ba 5p, As 4s and As 4p. A shell may have gaps between its marks, so its centre is a mean and needn't be a level. Weight in a distant band can pull a mark far out, and the centre too.", "Densities of states are of both spins, and are converged to about 5%, except beside narrow peaks and in dips. Those at the Fermi level are averaged over about 0.1 eV, so beside a steep edge they take in its tail.", "The rest of the states lies in shells that aren't named, such as most elements' outer s, or in no orbital, as between the atoms. Most metals' empty p shells aren't projected on, so their neighbours' counts and shares take in part of that weight.", "The empty d shell of Ba is projected on for the shares, and not for the counts.", "The d shell of Ba is wide enough to take in part of the neighbours' states, so its weight at the Fermi level can be too high.", "These states are calculated without spin–orbit coupling, which would split Ba 5p."], "values": {"filled_shells": {"Ba 5p": {"electrons_per_atom": 6.0, "centre_eV": -13.15, "lower_mark_eV": -13.5, "upper_mark_eV": -11.8}, "Pd 4d": {"electrons_per_atom": 9.4, "centre_eV": -2.62, "lower_mark_eV": -4.3, "upper_mark_eV": -1.3}, "As 4s": {"electrons_per_atom": 1.6, "centre_eV": -11.53, "lower_mark_eV": -12.8, "upper_mark_eV": -7.3}, "As 4p": {"electrons_per_atom": 3.9, "centre_eV": -3.62, "lower_mark_eV": -5.5, "upper_mark_eV": -0.5}}, "states_at_the_fermi_level_per_eV_per_atom": 0.53, "mean_states_per_eV_per_atom_in_ranges_from_the_fermi_level": {"−1.5 to 0 eV": 0.69, "−0.3 to 0 eV": 0.6, "0 to 0.3 eV": 0.46, "0 to 1.5 eV": 0.27}, "shares_at_the_fermi_level_percent": {"Pd 4d": 50, "As 4p": 28, "Ba 5d": 6, "As 4s": 1, "the rest": 14}, "states_at_the_fermi_level_per_eV_per_atom_of_its_element": {"Ba 5d": 0.17, "Pd 4d": 0.45, "As 4s": 0.015, "As 4p": 0.75}}, "structure": {"origin_choice": 2, "cell": {"a": 6.196, "c": 5.412}, "sites": [["Ba", "2a", 0.75, 0.25, 0], ["Pd", "2c", 0.25, 0.25, 0.172], ["Pd", "4e", 0, 0, 0.5], ["As", "2c", 0.25, 0.25, 0.718]], "relaxed_in": "r²SCAN", "starting_structure": "a calculated one, made by putting other elements into a structure from the Materials Project or the Crystallography Open Database and relaxing it with the learned potential PET-OMat"}, "ground_state": {"method": "r²SCAN", "program": "our DFT code", "energy_above_hull_meV_per_atom": 30, "magnetic_order": "none"}, "notes_on_the_results": {"notes": ["Within 1.5 eV of the Fermi level the density of states, per eV and atom and averaged over about 0.1 eV, is highest (1.03) at −1.25 eV. Within 1.5 eV of the Fermi level it is lowest (0.070) at +0.60 eV.", "The remaining notes are on the crystal's structure and ground state.", "The crystal lies 30 meV per atom above another structure of this formula, one built by analogy with a form of BaPd₃P, in space group I4_1md."]}, "run_times": {"this_property": ["Our DFT code, r²SCAN single point with density of states, 2 runs (10 atoms, 252 k-points, 1,452-point k-mesh for the density of states): 20 to 24 s each on 16 vCPUs.", "Of these, the runs added for the analysis of the shells (methods run: r²SCAN) used 6.4 vCPU-minutes.", "Of these, the runs added for the analysis of the Fermi level (methods run: r²SCAN) used 5.3 vCPU-minutes.", "A calculation may also rest on runs that weren't added for it."]}}